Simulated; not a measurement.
{"formula": "KAuO2", "space_group": "Cmcm", "property": "effective masses", "method": {"name": "r²SCAN without spin–orbit coupling or phonons, as the bare bands' conductivity masses, averaged over each edge's carriers at 300 K", "program": "The DFT code and BoltzTraP2 26.3.1", "known_error": "We have no test on the edges of a gap that may lie between d levels, whose masses depend strongly on the functional."}, "notes": ["A carrier's mass is the harmonic mean over directions.", "The distance to the next band is the least at one k-point, among the states within 0.1 eV of the edge.", "Spin–orbit coupling on its heavy atoms can change the masses markedly.", "Coordinates of k are in the reciprocal axes of the conventional cell.", "The remaining notes are on the crystal's structure and ground state.", "In our tests on compounds of Rh, Ir, Pd, Pt or Au with oxygen or a halogen, the gap in r²SCAN was typically 30 to 50% narrower than HSE06's, which may itself be too wide."], "caution": "Some of these results are doubtful; see the notes after them.", "structure": {"cell": {"a": 4.232, "b": 11.992, "c": 6.01}, "sites": [["K", "4c", 0, 0.2067, 0.25], ["Au", "4c", 0, 0.4972, 0.25], ["O", "8f", 0, 0.389, 0.5055]], "relaxed_in": "r²SCAN", "starting_structure": "a calculated one from the Materials Cloud three-dimensional crystals database, as copied in the data set Massive Atomic Diversity"}, "values": {"electron_mass_mₑ": 1.2, "electron_masses_by_direction_mₑ": {"along c": 0.6, "along b": 1.8, "along a": 4.3}, "electron_density_of_states_mass_mₑ": 2.5, "effective_density_of_conduction_states_at_300_K_per_cm3": 9.9e+19, "conduction_bottom_at": "near k = (0.03, 1, 0.46)", "distance_to_the_next_conduction_band_eV": 0.0, "hole_mass_mₑ": 2.7, "hole_masses_by_direction_mₑ": {"along c": 1.1, "along b": 6.5, "along a": 27}, "hole_density_of_states_mass_mₑ": 5.1, "effective_density_of_valence_states_at_300_K_per_cm3": 2.9e+20, "valence_top_at": "Γ", "distance_to_the_next_valence_band_eV": 0.01}, "ground_state": {"method": "r²SCAN", "program": "dft", "energy_above_hull_meV_per_atom": 12, "magnetic_order": "none"}, "notes_on_the_results": {"notes": ["The gap of these bands, 1.89 eV, is well under HSE06's with spin–orbit coupling, 3.28, so their edges may be other states than the real ones, or have other shapes.", "The remaining notes are on the crystal's structure and ground state.", "The crystal lies 12 meV per atom above another structure of this formula, one from our own calculations in space group Cmce.", "Another structure of this formula, a measured one (COD 1510202) in space group Pmmm, lies 6 meV per atom below the crystal."]}, "run_times": {"this_property": ["r²SCAN single point with band energies, 2 runs (8 atoms, 72 k-points): 7 s (bands at 1 k-point) and 11 s (bands at 70 k-points) on 4 vCPUs (AMD EPYC).", "r²SCAN single point with band energies, 5 runs (8 atoms, 72 k-points): from 7 s (bands at 280 k-points) to 8 s (bands at 320 k-points) on 16 vCPUs (AMD EPYC), summing to 36 s.", "BoltzTraP2, band interpolation and Boltzmann transport (8 atoms, 4 bands, 812 irreducible k-points): 32 s on 4 vCPUs (Intel Xeon).", "Together these used 13 vCPU-minutes."]}}